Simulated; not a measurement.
{"formula": "Fe2RhIr3", "space_group": "Cmcm", "property": "Bader charges", "method": {"name": "r²SCAN, with Bader's analysis of the density", "program": "our DFT code", "known_error": "In our tests on over 100 crystals, our DFT code's and VASP's mean charges of an element differed by 0.01 e in the median, and by about 0.3 e at most, in perchlorates, where our DFT code's match a calculation with all the electrons."}, "notes": ["A Bader charge is not an oxidation state: in a salt it's usually smaller, and in an alloy it also counts how the atoms share the space.", "Our own script averages the atoms' charges, and gives any maximum of the density on a bond between two like atoms of a non-metal or metalloid to those atoms.", "Electrons between the atoms, as in an electride, count as an atom's unless the density has a maximum there.", "The values leave out spin–orbit coupling.", "The remaining notes are on the crystal's structure and ground state.", "r²SCAN puts the magnetic metals Cr, Fe and Co too low in energy beside many of their compounds, so one that has been made can seem unstable, most of all where that element is among its competing phases.", "r²SCAN can give a metal moments that are too large, or that the real one lacks, and can choose the wrong order."], "structure": {"cell": {"a": 8.104, "b": 4.662, "c": 8.624}, "sites": [["Fe", "8g", 0.1667, 0.1668, 0.25], ["Rh", "4c", 0, 0.6668, 0.25], ["Ir", "4a", 0, 0, 0], ["Ir", "8e", 0.3307, 0, 0]], "relaxed_in": "r²SCAN", "starting_structure": "a calculated one from the Alexandria database"}, "values": {"mean_charges_e": {"Fe": 0.71, "Rh": -0.22, "Ir": -0.4}, "mean_basin_volumes_Å3": {"Fe": 9.9, "Rh": 14.5, "Ir": 15.7}}, "ground_state": {"method": "r²SCAN", "program": "our DFT code", "energy_above_hull_meV_per_atom": 38, "magnetic_order": "antiferromagnetic"}, "run_times": {"this_property": ["Our DFT code, r²SCAN single point with Bader charges (12 atoms, 540 k-points, spin-polarised): 78 s on 16 vCPUs (Intel Xeon)."]}}